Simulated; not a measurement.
{"defect": "O in place of N", "place": "0.9 Å from the electrode's outer plane at interface 1", "stack": "amorphous HfO₂ between TaN(001) electrodes with 4.8 more O per nm²", "series": ["The electrode's outermost N site at interface 1, in a stack of amorphous HfO₂ between TaN(001) electrodes with 4.8 more O per nm², by what takes it", "O in place of N, in a stack of amorphous HfO₂ between TaN(001) electrodes with 4.8 more O per nm², by its depth"], "model": "The clean cell has 313 atoms and an area of 126 Å², with sides of 11.2 and 11.2 Å. It repeats the electrode and the oxide with no vacuum, so it's a shorted capacitor with two interfaces, whose outer planes of metal are 19.8 Å apart. The electrode is 5 atomic planes of stoichiometric rock-salt TaN(001). It has r²SCAN's lattice. The oxide has 6 O atoms beyond its formula for each interface. So thin a glass lies partly in layers along the electrodes. The learned potential PET-MAD melted the oxide and cooled it over 19 ps to its bulk's density, with springs that kept the electrode whole and the layers from mixing. r²SCAN took the lowest of 3 such stacks, tried 14 local disturbances on it (none of the last round lowered it by over 0.06 eV), and relaxed its atoms and period. It is one model, and a real interface has many structures. A barrier comes from a straight line through the oxide's inner potentials, extended towards the metal, though in a glass they can bend. ", "method": "Plane-wave PAW DFT, with waves that fade out about a cutoff of 510 eV and end at 561, a shifted 2×2×1 k-mesh and 0.2 eV of Gaussian smearing, extrapolated to none. The meta-GGA r²SCAN relaxed all the atoms. The screened hybrid HSE06, the meta-GGA LAK and the GGA PBEsol are single points on its structures. Each functional's last run had a search for lower electronic states, and a free spin unless a note says otherwise. A hybrid gives the oxide the widest gap of these, and is the least suited to the metal. The learned potential PET-MAD relaxed 11 starts at this site. r²SCAN relaxed 3 of the resulting forms. Before r²SCAN's lowest form was chosen, another learned potential relaxed 64 distortions of the best so far, and r²SCAN relaxed 3 of the new forms that it gave. The lattice is the clean stack's. Every formation energy includes r²SCAN's step to a 4×4×1 mesh, which is +0.04 eV. The oxide's band edges are its bulk's in the same functional, lined up by the potential at its inner atoms. A glass's lie in the tails of its bands. The cell is neutral, so any charge on the defect comes from the electrodes, whose Fermi level sets it. Every value is for this cell's 8.0 × 10¹³ defects per cm², with no correction to a lone defect. Inside the oxide that density favours smaller charges, lowers a positive defect's levels and raises a negative one's. No value has vibrations or temperature.", "known_errors": "Against 10 measured barriers for electrons, in stacks with stoichiometric interfaces, HSE06 was 1.34 eV off on average (42% of their size), mostly too low. That failed our check, as it did no better between like cases than predicting no change. Against 8 measured barriers for electrons, in stacks with oxidised interfaces, HSE06 was 0.80 eV off on average (25% of their size), mostly too low. That failed our check, as it did no better between like cases than predicting no change. A defect's shift of the barrier had the measured sign in 9 of 9 cases in HSE06, as a median over sites, though 7 of those medians were under 0.1 eV. No formation energy or size of a shift was checked. Where this model's barriers differ from a real gate's, a defect inside the oxide can take another charge there, and its energy differs by about its charge times that. In r²SCAN, doubling the cell's area (at one k-point) lowered the formation energies of charged defects inside the oxide by 0.07 to 0.21 eV in HfO₂ (four cases, averaging 3.5% of their mean size) and by 0.4 to 0.5 eV in SiO₂ (three, 23%). It moved two in amorphous Al₂O₃ by −0.1 and +0.7 eV, the second of which had rebuilt the small cell's glass, and two at an interface by up to 0.06 eV. A harder search, from other random starts, agreed within 0.02 eV in 22 of 23 sampled cases, and lowered one O vacancy in a glass by 1.4 eV (23%). Both used only PET-MAD. Further starts from another learned potential lowered 5 of 50 cases by over 0.1 eV, by a median of 0.4 eV (19%) and up to 4.8, and the method says whether this case had those. No search annealed, so a lower form can still be missed, above all in a glass.", "conventions": "A formation energy exchanges atoms with O₂ molecules and N₂ molecules. Edges and peaks count from the Fermi level, and the near atoms' places from the defect, with z rising through the oxide from interface 1 to 2. The barrier runs from the Fermi level to the oxide's conduction edge. The bands' shift fades towards a far electrode because the two are shorted. The barrier's shift follows that of the bands back to the nearer interface, and a positive one raises the electrode's effective work function.", "the_site_in_the_clean_stack_in_r²SCAN": [{"atom": "N113", "bonds_angstrom": ["Ta 2.14", "Ta 2.16", "Ta 2.23", "Ta 2.26", "Hf 2.29", "Ta 2.31"], "bader_charge": -1.83}], "formation_energy_eV": {"HSE06": -1.58, "LAK": -1.86, "r²SCAN": -1.61, "PBEsol": -1.32}, "electron_barrier_of_the_clean_interface_eV": {"HSE06": 1.71, "LAK": 1.32, "r²SCAN": 1.32, "PBEsol": 1.1}, "shift_of_that_barrier_eV": {"HSE06": -0.02, "LAK": -0.02, "r²SCAN": -0.02, "PBEsol": -0.02}, "agreement_of_the_functionals": {"formation_energy": "the same sign in all, with a spread of 0.54 eV, or 34% of its mean size", "shift_of_the_barrier": "within 0.02 eV of zero in all, with a spread of 0.00 eV"}, "relaxed_structure": {"r²SCAN": {"bonds_angstrom": {"O314": {"Hf292": 2.07, "Ta125": 2.16, "Ta124": 2.24, "Ta118": 2.28, "Ta117": 2.64}}, "broken_bonds_angstrom": {"O159–Hf292": 3.05}, "largest_move_of_a_host_atom_angstrom": {"within 5 Å": 0.34, "beyond": 0.17}, "near_atoms_angstrom": {"O314": [0.0, 0.0, 0.0], "Hf292": [0.56, 0.52, 1.92], "Ta125": [-1.93, -0.41, -0.88], "Ta124": [0.51, -1.97, -0.94], "Ta118": [-0.15, 2.08, -0.91], "O159": [0.37, -2.36, 0.96], "O217": [2.36, 0.27, 1.03], "O307": [-2.25, -0.85, 1.04], "O304": [-0.07, 2.32, 1.25], "Ta117": [2.42, 0.52, -0.94], "N114": [-2.23, 1.71, -0.74], "Ta95": [0.2, 0.1, -2.96], "O162": [-0.45, -0.75, 3.12], "N121": [-1.66, -2.59, -1.04], "N112": [2.85, -1.54, -1.06], "N107": [2.06, 2.62, -0.8], "Hf190": [-1.34, -2.56, 2.34]}}}, "other_minima_without_the_electronic_search": {"r²SCAN": [{"eV_higher": 0.08, "bonded_to": "two Ta and one Hf"}, {"eV_higher": 1.0, "bonded_to": "three Ta and one Hf"}]}, "electrons": {"HSE06": {"oxide_edges_nearest_the_defect_in_the_clean_stack_eV": {"valence": -3.84, "conduction": 1.71}, "bader_charges": {"O314": -1.36, "Hf292": 2.75, "Ta125": 2.28, "Ta124": 1.95, "Ta118": 1.89, "Ta117": 2.16}, "their_changes_from_the_clean_stack": {"Hf292": 0.01, "Ta125": -0.05, "Ta124": -0.06, "Ta118": -0.14, "Ta117": -0.15}, "spin_on_the_near_atoms_muB": 0.0, "shift_of_the_oxide's_bands_eV_by_distance_from_that_interface": {"4 Å": 0.0, "7 Å": 0.0, "10 Å": -0.01, "13 Å": 0.0, "16 Å": 0.01}}, "LAK": {"oxide_edges_nearest_the_defect_in_the_clean_stack_eV": {"valence": -3.26, "conduction": 1.32}, "bader_charges": {"O314": -1.36, "Hf292": 2.74, "Ta125": 2.34, "Ta124": 1.99, "Ta118": 1.93, "Ta117": 2.21}, "their_changes_from_the_clean_stack": {"Hf292": 0.01, "Ta125": -0.06, "Ta124": -0.09, "Ta118": -0.17, "Ta117": -0.17}, "spin_on_the_near_atoms_muB": 0.0, "shift_of_the_oxide's_bands_eV_by_distance_from_that_interface": {"4 Å": 0.0, "7 Å": 0.0, "10 Å": -0.01, "13 Å": 0.0, "16 Å": 0.01}}, "r²SCAN": {"oxide_edges_nearest_the_defect_in_the_clean_stack_eV": {"valence": -3.12, "conduction": 1.32}, "bader_charges": {"O314": -1.33, "Hf292": 2.7, "Ta125": 2.24, "Ta124": 1.92, "Ta118": 1.85, "Ta117": 2.11}, "their_changes_from_the_clean_stack": {"Hf292": 0.01, "Ta125": -0.05, "Ta124": -0.06, "Ta118": -0.14, "Ta117": -0.15}, "spin_on_the_near_atoms_muB": 0.0, "shift_of_the_oxide's_bands_eV_by_distance_from_that_interface": {"4 Å": 0.0, "7 Å": -0.01, "10 Å": -0.01, "13 Å": 0.0, "16 Å": 0.01}}, "PBEsol": {"oxide_edges_nearest_the_defect_in_the_clean_stack_eV": {"valence": -2.79, "conduction": 1.1}, "bader_charges": {"O314": -1.28, "Hf292": 2.59, "Ta125": 2.11, "Ta124": 1.82, "Ta118": 1.76, "Ta117": 1.99}, "their_changes_from_the_clean_stack": {"Hf292": 0.01, "Ta125": -0.05, "Ta124": -0.05, "Ta118": -0.12, "Ta117": -0.13}, "spin_on_the_near_atoms_muB": 0.0, "shift_of_the_oxide's_bands_eV_by_distance_from_that_interface": {"4 Å": 0.0, "7 Å": -0.01, "10 Å": -0.01, "13 Å": 0.0, "16 Å": 0.0}}}, "run_times": ["search of the defect's forms with the learned potential PET-MAD (313 atoms): 311 s on 16 vCPUs (AMD EPYC).", "relaxation with r²SCAN, 7 runs (313 atoms): 172 to 1,385 s each on 32 vCPUs (AMD EPYC).", "single point with r²SCAN, 4 runs (313 atoms): 462 to 3,009 s each on 32 vCPUs (AMD EPYC, Intel Xeon).", "relaxations with a learned potential, and not DFT (313 atoms): 15 s on one shared H100.", "single point with HSE06, 2 runs (313 atoms): 318 to 409 s each on one H200.", "single point with LAK, 2 runs (313 atoms): 1,444 to 4,143 s each on 32 vCPUs (AMD EPYC, Intel Xeon).", "single point with PBEsol, 2 runs (313 atoms): 758 to 1,781 s each on 32 vCPUs (AMD EPYC, Intel Xeon)."]}